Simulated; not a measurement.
{"formula": "IrTaO4", "space_group": "I4_1md", "property": "Seebeck coefficient against doping and temperature", "of": {"carriers": "electrons"}, "method": {"name": "Boltzmann equation at a constant relaxation time, on r²SCAN's bands with spin–orbit coupling", "program": "The DFT code and BoltzTraP2 26.3.1", "known_error": "In our only tests with gaps over 1 eV in r²SCAN, on three oxides and TiCoSb, whose gaps reach 2.2 eV, it fell short of all 14 measured coefficients, typically by a third."}, "notes": ["Each mass is that of one parabolic band with as many electrons and the same conductivity or Seebeck coefficient. Those are of the electrons alone, and count the undoped crystal's own among them.", "The values without an axis are for grains of all orientations side by side.", "While one sign of carrier conducts, the coefficient depends on how the relaxation time changes with energy, and not on its length. The second set of values has scattering in proportion to the density of states, which in doped crystals missed measurements by more, nearly always falling short, and sometimes had the wrong sign.", "Doping only moves the Fermi level in the static crystal's bands, which is crude at 10²¹ per cm³. Phonon drag and polarons are left out, and whether the crystal can be so doped or so heated isn't calculated.", "The remaining notes are on the crystal's structure and ground state.", "In our tests on compounds of Rh, Ir, Pd, Pt or Au with oxygen or a halogen, the gap in r²SCAN was typically 30 to 50% narrower than HSE06's, which may itself be too wide.", "With spin–orbit coupling a gap in r²SCAN is usually too narrow, so it needn't be nearer the real one than the gap without."], "caution": "Some of these results are doubtful; see the notes after them.", "values": {"net_doping_per_cm3": [1e+18, 1e+19, 1e+20, 1e+21], "seebeck_coefficient_microvolt_per_K": {"300 K": [-617, -418, -224, -89], "600 K": [-717, -519, -323, -152], "900 K": [-686, -573, -377, -189]}, "seebeck_coefficient_with_scattering_by_density_of_states_microvolt_per_K": {"300 K": [-588, -390, -191, -20], "600 K": [-654, -456, -258, -84], "900 K": [-619, -506, -310, -126]}, "seebeck_coefficient_by_axis_microvolt_per_K": {"a": {"300 K": [-618, -420, -225, -89], "600 K": [-717, -519, -324, -152], "900 K": [-691, -574, -378, -191]}, "c": {"300 K": [-614, -416, -222, -90], "600 K": [-716, -518, -323, -151], "900 K": [-677, -571, -375, -186]}}, "conductivity_over_relaxation_time_1e18_per_ohm_m_s": {"300 K": [0.017, 0.17, 1.7, 15], "600 K": [0.015, 0.15, 1.5, 13], "900 K": [0.014, 0.13, 1.3, 12]}, "conductivity_over_relaxation_time_by_axis_1e18_per_ohm_m_s": {"a": {"300 K": [0.015, 0.15, 1.5, 13], "600 K": [0.014, 0.14, 1.4, 12], "900 K": [0.013, 0.12, 1.2, 11]}, "c": {"300 K": [0.02, 0.2, 2.0, 17], "600 K": [0.018, 0.18, 1.8, 16], "900 K": [0.017, 0.15, 1.5, 14]}}, "undoped_seebeck_coefficient_microvolt_per_K": {"600 K": -49, "900 K": -93}, "undoped_seebeck_coefficient_with_scattering_by_density_of_states_microvolt_per_K": {"600 K": null, "900 K": -56}, "undoped_seebeck_coefficient_by_axis_microvolt_per_K": {"a": {"600 K": -91, "900 K": -117}, "c": {"600 K": 10, "900 K": -58}}, "undoped_conductivity_over_relaxation_time_1e18_per_ohm_m_s": {"600 K": 6.5e-05, "900 K": 0.0061}, "undoped_conductivity_over_relaxation_time_by_axis_1e18_per_ohm_m_s": {"a": {"600 K": 5.7e-05, "900 K": 0.0054}, "c": {"600 K": 8.1e-05, "900 K": 0.0074}}, "undoped_carriers_of_each_sign_per_cm3": {"600 K": 2200000000000000.0, "900 K": 2.6e+17}, "fermi_level_above_the_conduction_band_bottom_eV": {"300 K": [-0.13, -0.07, 0.0, 0.12], "600 K": [-0.31, -0.19, -0.07, 0.09], "900 K": [-0.51, -0.34, -0.16, 0.05]}, "conductivity_mass_in_electron_masses": {"300 K": [1.7, 1.7, 1.7, 1.9], "600 K": [1.9, 1.9, 1.9, 2.1], "900 K": [2.2, 2.2, 2.2, 2.4]}, "seebeck_mass_in_electron_masses": {"300 K": [2.6, 2.6, 2.5, 3.2], "600 K": [2.8, 2.8, 2.8, 3.1], "900 K": [2.9, 2.9, 2.9, 2.9]}, "highest_power_factor_over_relaxation_time_1e10_W_per_m_K2_s": {"300 K": 12, "600 K": 31, "900 K": 42}, "doping_at_that_power_factor_per_cm3": {"300 K": 1e+21, "600 K": 1e+21, "900 K": 1e+21}, "seebeck_coefficient_at_that_power_factor_microvolt_per_K": {"300 K": -89, "600 K": -152, "900 K": -189}, "with_a_coefficient_of_at_least_100_microvolt_per_K": {"highest_power_factor_over_relaxation_time_1e10_W_per_m_K2_s": {"300 K": 10}, "doping_at_that_power_factor_per_cm3": {"300 K": 7e+20}, "seebeck_coefficient_at_that_power_factor_microvolt_per_K": {"300 K": -100}}, "gap_of_these_bands_eV": 1.24}, "structure": {"cell": {"a": 6.756, "c": 5.97}, "sites": [["Ir", "4a", 0, 0, 0], ["Ta", "4a", 0, 0, 0.4809], ["O", "8b", 0, 0.1978, 0.7387], ["O", "8b", 0, 0.2054, 0.2591]], "relaxed_in": "r²SCAN", "starting_structure": "a calculated one from the Alexandria database"}, "ground_state": {"method": "r²SCAN", "program": "dft", "energy_above_hull_meV_per_atom": 95, "magnetic_order": "none"}, "notes_on_the_results": {"notes": ["The undoped crystal's own electrons and holes change the coefficient by 10 μV/K or more up to 10¹⁸ per cm³ at 900 K, and the second set's often at heavier doping and lower temperature too. Those values hang on the gap, and on giving electrons and holes the same relaxation time. r²SCAN usually makes a gap too narrow. HSE06 gives these bands a gap of 2.34 eV.", "The bands have a gap of 1.24 eV, against a gap of 1.40 eV without spin–orbit coupling.", "Within 0.3 eV of their bottom, the conduction bands have minima at a point near k = (0.11, 0.1, 0.61) (2 valleys, in one spin–orbit branch). Here k is in the reciprocal axes of the conventional cell. Valleys with a barrier of under 15 meV between them count as one. Where the coupling parts the spins, a valley that is named for a point may lie beside it. Where two bands cross, the interpolation can make the crossing look like a valley.", "The sums count the calculated bands' states within 1.2 eV of the band edges, with BoltzTraP2's limit on the Fermi function's argument (fd._FD_XMAX) set to 60. For the second set, our script finds the mean squared velocity at each energy in bins of 0.005 meV, on up to eight randomly shifted k-meshes.", "BoltzTraP2 interpolated the bands from 116 k-points that symmetry leaves distinct, and misses further points near the edges by about 3 meV. As a check, the sums were repeated with those further points in the interpolation, with other random shifts. That changes the given tables of Seebeck coefficients and conductivities by 10% or less, with a coefficient's size taken as at least 86 μV/K and at most 500. Any that it changes by over 10%, or doesn't give, is null, as is an axis's coefficient wherever its conductivity is. So is any mass or power factor that rests on one, or itself changes by over 10%, or whose best doping isn't settled.", "The undoped values hang on the gap, and the coefficient above all on the assumption that electrons and holes have the same relaxation time. At 600 K they hold only for a perfect crystal, since a real one's defects can outnumber so few carriers. At 300 K so few carriers cross the gap that they aren't given.", "The highest power factor is sought among the dopings of 10¹⁷ to 10²¹ per cm³ that give the coefficient the carriers' own sign, and leave the Fermi level within 0.5 eV of the gap. At 300, 600 and 900 K it is still rising at one of those limits. At 300 K its coefficient is under 100 μV/K in size, so the carriers' own conduction of heat would leave a poor thermoelectric."]}, "run_times": {"this_property": ["r²SCAN+SOC single point with band energies, 2 runs (12 atoms, 4×4×4 k-mesh): 12 s (bands at 36 k-points) and 20 s (bands at 99 k-points) on 16 vCPUs (AMD EPYC).", "r²SCAN+SOC single point with band energies (12 atoms, 4×4×4 k-mesh, bands at 5 k-points): 11 s on 4 vCPUs (AMD EPYC).", "BoltzTraP2, band interpolation and Boltzmann transport, 2 runs (12 atoms, 18 bands): 26 s (140 irreducible k-points) and 38 s (116 irreducible k-points) on 4 vCPUs (AMD EPYC).", "BoltzTraP2, band interpolation and search for valleys (12 atoms, 18 bands, 116 irreducible k-points): 3 s on 4 vCPUs (Intel Xeon).", "Together these used 14 vCPU-minutes."]}}